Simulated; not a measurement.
{"formula": "CrVMoO7", "space_group": "P-1", "property": "magnetic ordering temperature, exchange couplings and magnons", "method": {"name": "r²SCAN+U (U = 1 eV on Cr, 1 eV on V and 2.7 eV on Mo) fit to collinear orders' energies, with a classical Monte Carlo", "program": "The DFT code and UppASD 6.0.2", "known_error": "On oxides and fluorides with a U it was mostly too low, and came within a quarter of the measured ordering temperature for 7 of 9 in our first test but only 1 of 11 in a second, where it gave 0.1 to 2 times the measured one, and it was far too high for a ferromagnetic iodide."}, "notes": ["The couplings are from the energies of collinear orders, with the relaxed crystal held. 18 runs were made, in cells of up to 40 atoms. The k-meshes have 16 to 36 points.", "The Curie–Weiss temperature is much rougher than an ordering temperature, and can have the wrong sign where couplings compete.", "A coupling's neighbours are the number of such pairs that an atom of its first site has, on average.", "With the same couplings, quantum spins S would have mean-field and Curie–Weiss temperatures (S + 1)/S times as large as these classical ones.", "With a U the couplings and magnons may still be too strong. Classical spins order too low, which can hide that in the temperature.", "The remaining notes are on the crystal's structure and ground state.", "In our tests on oxides, the gap in r²SCAN with a U missed measured ones by 0.5 eV on average, and was about as often too wide as too narrow.", "r²SCAN+U can choose the wrong magnetic order, or give one to a crystal that really has none."], "caution": "Some of these results are doubtful; see the notes after them.", "values": {"neel_temperature_K": 19, "mean_field_temperature_K": 39, "curie_weiss_temperature_K": 0.93, "model_keeps_the_order": true, "magnon_bandwidth_meV": 8.5, "fastest_magnon_speed_km_per_s": 2.9, "mean_spins_with_what_they_induce_μB": {"Cr": 3.0}, "chief_couplings": [{"pair": "Cr–Cr", "distance_Å": 3.04, "neighbours": 1, "spins": "parallel", "J_meV": 2.35}, {"pair": "Cr–Cr", "distance_Å": 4.93, "neighbours": 1, "spins": "opposed", "J_meV": -0.7}, {"pair": "Cr–Cr", "distance_Å": 5.24, "neighbours": 1, "spins": "parallel", "J_meV": 1.52}, {"pair": "Cr–Cr", "distance_Å": 5.52, "neighbours": 2, "spins": "opposed", "J_meV": -2.08}, {"pair": "Cr–Cr", "distance_Å": 6.61, "neighbours": 2, "spins": "parallel", "J_meV": 0.61}]}, "structure": {"cell": {"a": 5.522, "b": 6.608, "c": 7.867, "alpha": 83.85, "beta": 90.49, "gamma": 78.25}, "sites": [["Cr", "2i", 0.1732, 0.3124, 0.0951], ["V", "2i", 0.3112, 0.7604, 0.164], ["Mo", "2i", 0.2875, 0.7898, 0.6091], ["O", "2i", 0.0591, 0.6822, 0.7181], ["O", "2i", 0.108, 0.6234, 0.0745], ["O", "2i", 0.2062, 0.0123, 0.1119], ["O", "2i", 0.2092, 0.0539, 0.5972], ["O", "2i", 0.3366, 0.7034, 0.3926], ["O", "2i", 0.4105, 0.3093, 0.9149], ["O", "2i", 0.437, 0.2911, 0.2649]], "relaxed_in": "r²SCAN+U (U = 1 eV on Cr, 1 eV on V and 2.7 eV on Mo)", "starting_structure": "a measured one from the Crystallography Open Database"}, "measured": ["The measured magnetic order of its Cr atoms is antiferromagnetic, at 5 K, by neutron diffraction, on a powder (Hase et al., Physical Review B, 2017).", "The measured Néel temperature of its Cr atoms is 26.5 K, from the heat capacity, on a pressed pellet (Hase et al., arXiv:1702.04828, 2017).", "A real order can be non-collinear, or repeat over a longer distance than any of the few arrangements that are calculated."], "ground_state": {"method": "r²SCAN+U", "program": "dft", "energy_above_hull_meV_per_atom": 5, "magnetic_order": "antiferromagnetic"}, "notes_on_the_results": {"notes": ["They are fitted to E = −Σ J e·e over pairs of unit vectors, so a positive J favours parallel spins. There are 7 couplings, out to 7.2 Å, which take in those of longer bonds. Of the couplings, 2 are too small to tell from none, and taken as none. The fit misses the energies by 0.27 meV per spin, where those energies span 8.3 meV per spin. So large a misfit could hide weak couplings that matter, so the results are rough.", "All of one atom's couplings add up to: Cr +9.96 meV. In such a sum each counts as positive where it favours this order. In the model, parallel spins lie 4.9 meV per spin above this order, with the structure held.", "In the model this order is stable against every small turn, so no spiral, canting or other order lies lower.", "Its layers or chains are hardly coupled, or their couplings cancel, and a lone layer or chain of such spins never quite orders. So the Monte Carlo's figure is only an estimate: the temperature at which the order spreads across the finite sample that was simulated, or across one of its layers. Whether and where the real crystal orders would depend on its anisotropy and on quantum fluctuations, which are left out.", "The magnons are from linear spin-wave theory without anisotropy. The long waves' speed in the slowest direction couldn't be settled."]}, "run_times": {"this_property": ["r²SCAN+U single point, 18 runs (spin-polarised): from 15 s (20 atoms, 36 k-points) to 54 s (40 atoms, 18 k-points) on 16 vCPUs, summing to 8.8 min.", "UppASD, classical Heisenberg Monte Carlo temperature scan with the model's ground state and spin waves (4 spins and 14 couplings per cell, supercells of some thousands of spins): 29 s on 16 vCPUs (AMD EPYC).", "Together these used 2.5 vCPU-hours."]}}